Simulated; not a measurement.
{"film": "amorphous In–Ga–Zn oxide (In:Ga:Zn = 5:1:3)", "defect": "one added H", "series": "Added H atoms in amorphous In–Ga–Zn oxide (In:Ga:Zn = 5:1:3), from site to site", "method": "Plane-wave PAW DFT in our DFT code, at the one k-point (¼, ¼, ¼) and at the film's own fixed lattice. r²SCAN found the structures, with the middle of a smooth cutoff at 330 eV in the searches and then at 540 eV. HSE06, DD-PBE0 and HISS are single points at those structures, at 510 eV. DD-PBE0 has 1/ε∞ = 0.255 of exact exchange, by the film's calculated ε∞, and HISS is a double range-separated hybrid. An even number of electrons was relaxed without spin, and then tested for a lower magnetic state in r²SCAN, but in the hybrids only at saddles with a narrow gap. \"HSE06, relaxed\" is no single point, but has each structure converged again in HSE06. At each charge DFT relaxed starting structures about the site, and for a full shell that stayed there a learned potential proposed more. The lowest form at the site was taken, which needn't be the lowest in the cell. Where hops were searched, it then settled, step by step, into any lower minimum that it reaches with its electrons kept, either over less than 0.2 eV or, if that minimum is no hop away, by a way no higher than its lowest hop. Values are for the settled form unless they say otherwise. H was searched throughout one sphere, of radius 3.5 Å about an O, so its forms lie at different places. At +1 it's a hydroxyl. At −1 it was searched as H⁻ on metal, and separately as a hydroxyl beside two electrons that metals trap within 4.2 Å of the H, and a level takes the lower of those in each method unless it says otherwise. That second search mostly began by drawing two metals together as the O between them made way. It had no learned potential, hops or settling, so how fast its form arises is unknown, and charge 0 wasn't started from it. A formation energy has the Fermi level at the conduction edge, counts O from ½O₂ and H from ½H₂ at rest, and has Kumagai and Oba's correction for a charge's images. A level (q/q′) is the Fermi level at which those charges tie. Levels are counted from the same method's conduction edge in the perfect cell, with its atoms at rest, so a negative one is in the gap and a positive one in the band. That edge is at Γ, from a 2×2×2 mesh. Electrons that spread over more than a quarter of the atoms are the band's, and give no value. Atoms' shares and charges, lengths and harmonic wavenumbers are r²SCAN's. A free energy adds the ideal gas and three modes for each atom that comes or goes, and no other change in the film's vibrations or edges. To see whether the glass itself had relaxed, each full shell's form was undone, with any missing O put back in the best of up to 25 holes. A form one hop away wasn't, and may include such a gain. It's the end of one of the lowest few hops, and others may end lower. In, Ga and Zn count as bonded to O within 2.65, 2.35 and 2.5 Å, and to H within 2.45, 2.2 and 2.25. A bond to O is broken or made if it passes that by 0.15 Å on both sides. Coordinates are in Å from the O, the vacant site, the H or the middle of two H.", "film's_making": "The film is modelled by 6 cubic, periodic and stoichiometric cells of 168 atoms, with no surface and no hydrogen of their own. A learned potential cooled each from a melt, at 10 K/ps from 1,900 to 700 K, at no pressure. 2 more of this film's cells were dropped for beginning to crystallise. r²SCAN relaxed the cells to zero pressure, though a cube keeps a shear stress of about 1 GPa, and aged them: it put a vacancy (neutral, and +2) or a proton at each O, or a hydride beside each metal atom, relaxed, undid that and relaxed again, and kept any form that was over 0.04 eV lower with no O–O or metal–metal bond. A wider search can still find lower ones. A sputtered or ALD film isn't made so, and its structure may differ.", "known_errors": "At 34 sites r²SCAN's search was repeated with twice the effort and another seed. Of their 60 forms, 49 kept their energy within 0.05 eV. Seven came out lower, by up to 0.4 eV (about 30% of r²SCAN's gap), and four higher, by up to 0.75. Forms in five compositions were relaxed again in cells eight times as large, in r²SCAN at the lower cutoff and with no new search. Some bare vacancies then gave their electrons to the band, and fell by 0.4 to 1.5 eV (30% of r²SCAN's gap or more), so the small cell can hold forms that a film wouldn't. They were all three neutral ones whose filled level lay within 0.3 eV of the conduction edge, three of 13 from there to 0.7, and seven of nine at +1 within 0.6, but none of 13 deeper forms. With electrons kept at the defect, 39 levels moved by 0.05 eV (root mean square; 4% of that gap), and 81 formation energies by 0.06, but 20 others, in which more than five atoms move over 0.5 Å, by 0.18 (15%). At the same structures, 16 r²SCAN levels differed in VASP by 0.04 eV, and 40 formation energies by 0.07 (root mean squares; 3 and 5% of the gap). From each method's conduction edge, 29 levels lay on average 0.57 eV higher in r²SCAN than in the RPA with G₀W₀'s edge, and 0.40 higher in HSE06 (19 and 14% of G₀W₀'s gap). DD-PBE0's and HISS's differed from the RPA's by 2 and 5% of it (root mean squares), though their gaps are 17% wider. Those tests were made before the hydroxyl was searched at −1. With about twice the starts its energy stayed within 0.05 eV at 17 of 24 sites, fell at six, by up to 0.3 eV (about 25% of r²SCAN's gap), and rose at one, by 0.4. A site then also starts from the whole cell's other minima, which lowered about one in eight, by a median of 0.3 eV and up to 1.2. Others may be missed by as much. In cells eight times as large, 20 forms with two electrons trapped beside one H were relaxed again too. Five of the nine whose filled level lay over r²SCAN's conduction edge or within 0.3 eV of it gave them to the band, but none of 11 deeper ones. With their electrons kept, their levels moved by 0.05 eV (root mean square; 3% of r²SCAN's gap). With the hydroxyl, 13 r²SCAN levels differed in VASP by 0.02 eV (2% of the gap), and 11 lay on average 0.57 eV over the RPA's, HSE06's 0.36 over, DD-PBE0's 0.04 under and HISS's 0.06 over (19, 12, 1 and 2% of G₀W₀'s gap). The correction for images puts its whole charge at the H, which by a model of two point charges lowers its level by about 0.02 eV.", "lab_check": "We found no measured thermodynamic level or formation energy of this defect in an amorphous film, so those and their trends with composition are unchecked. r²SCAN and HSE06 make H a shallow donor in crystalline ZnO, In₂O₃ and β-Ga₂O₃, as H or muonium is observed to be, while DD-PBE0 and HISS put its (+1/−1) level 0.3 eV under β-Ga₂O₃'s conduction edge. In dense amorphous InGaZnO₄ each method makes the lowest H⁺ stabler than the lowest H⁻ up to the conduction edge, in all eight cells, and in HSE06 no neutral atom was stable at any of 58 sites, as measured carriers and muons imply. A hydroxyl beside two trapped electrons, which was searched after that check, is stabler than the cell's lowest H⁺ at the edge in one of them in DD-PBE0 and HISS, and in none in r²SCAN or HSE06. With no bar set, H⁻'s filled level there (at the 50 or so sites where it stood out from the valence band) was on average 27% shallower in HSE06 than a measured state that grows with H but may be OH's, and 3 to 6% deeper in HISS and DD-PBE0. Five of hydrogen's harmonic wavenumbers in crystalline ZnO and In₂O₃ were 5.3% from measured ones in r²SCAN (root mean square, with the stretches' anharmonicity taken out), which just misses our bar of 5%. HSE06's gap of amorphous InGaZnO₄ is 21% under measured ones, and DD-PBE0's and HISS's are 8 to 9% over.", "cell": {"atoms": "In40 Ga8 Zn24 O96", "side_Å": 12.97, "film's_density_g/cm³": 6.31}, "site": "cell 5, site 83, an O that was chosen at random, apart from its cell's others", "cell's_gap_eV": {"r²SCAN": 0.99, "HSE06": 2.06, "DD-PBE0": 2.79, "HISS": 2.96, "HSE06, relaxed": 2.12}, "calculated_static_permittivity_in_the_correction": 14.3, "charges": [{"charge": "+1", "starting_structures": "51, of which 10 went to another place or bonding", "hydrogen_is": "a hydroxyl", "hydrogen": [{"nearest_O_Å": 0.98, "next_O_Å": 1.97, "between_those_O_Å": 2.9, "nearest_O's_metals": "In at 2.16 Å (5 O), In at 2.25 Å (6 O), Zn at 2.38 Å (5 O)", "Bader_charge_e": 0.6}], "from_the_chosen_site_Å": 2.64, "film's_change": {"furthest_move": "Zn by 2.25 Å", "move_over_0.5_Å": "1 Zn and 1 In", "bonds_broken": "2 In–O and 3 Zn–O", "bonds_made": "2 In–O and 1 Zn–O"}, "atoms_within_3.5_Å_xyz": "H 0.00 0.00 0.00; O -0.21 0.92 -0.26; O -0.38 -1.88 0.48; Zn -1.58 0.05 -2.00; Ga -0.59 -1.24 2.21; In 1.64 2.04 -0.29; O 0.85 -0.22 2.55; In -1.92 1.67 1.01; O 2.72 0.38 0.14; O -2.05 -0.13 2.20; O -0.33 -1.07 -2.89; O -2.94 0.86 -0.63; Zn 1.30 -2.87 0.55; Zn -1.59 -2.71 -0.70; O 2.02 -2.52 -1.21", "H's_wavenumbers_cm⁻¹": [3466, 969, 851], "formation_energy_eV": {"r²SCAN": -1.09, "HSE06": -1.03, "DD-PBE0": -0.72, "HISS": -0.86, "HSE06, relaxed": -0.98}, "of_which_the_images'_correction_in_r²SCAN_eV": 0.08}, {"charge": "0", "searched_without": "any start from the hydroxyl beside trapped electrons, which with one electron may be a form too, and the lowest", "starting_structures": "2, of which 1 trapped their charge elsewhere in the film and 1 gave electrons to the conduction band", "no_form": "r²SCAN found none here, and the hybrids weren't tried."}, {"charge": "−1", "searched_as": "H⁻ on metal", "starting_structures": "45, of which 9 went to another place or bonding and 11 gave electrons to the conduction band", "hydrogen_is": "H on metal", "hydrogen": [{"nearest_O_Å": 2.552, "its_metals": "In at 1.80 Å (4 O), In at 1.93 Å (5 O)", "Bader_charge_e": -0.44}], "from_the_chosen_site_Å": 2.55, "film's_change": {"furthest_move": "O by 1.75 Å", "move_over_0.5_Å": "3 O, 2 Zn and 1 In", "bonds_broken": "2 In–O and 3 Zn–O", "bonds_made": "2 In–O and 1 Zn–O"}, "atoms_within_3.5_Å_xyz": "H 0.00 0.00 0.00; In 1.41 0.80 -0.79; In -1.80 0.49 0.48; O -0.61 1.54 1.94; O 0.79 -0.38 -2.58; Zn 0.80 0.31 2.65; O 1.06 -1.49 2.12; O -1.87 -1.36 1.61; O -2.57 -0.39 -1.26; O 2.79 -0.71 -0.51; Ga -0.38 -2.43 1.61; O -1.54 2.41 -0.77; O -0.16 -3.13 -0.07; Zn -1.18 -1.15 -2.72; O 2.02 2.49 0.39; Zn 0.32 3.09 1.27; Zn 2.01 -1.76 -2.04", "H's_wavenumbers_cm⁻¹": [1683, 841, 630], "formation_energy_eV": {"r²SCAN": 1.61, "HSE06": 1.46, "DD-PBE0": 1.13, "HISS": 1.08, "HSE06, relaxed": 1.41}, "of_which_the_images'_correction_in_r²SCAN_eV": 0.07, "a_lower_form_one_hop_away": {"hop": "H moves among the metals", "barrier_in_r²SCAN_eV": 1.79, "formation_energy_eV": {"r²SCAN": 1.37, "HSE06": 1.19, "DD-PBE0": 0.85, "HISS": 0.65, "HSE06, relaxed": 1.15}}}, {"charge": "−1", "searched_as": "a hydroxyl beside two trapped electrons", "starting_structures": "98, of which 69 gave electrons to the conduction band, 5 went to another place or bonding and 1 trapped their charge elsewhere in the film. The structure given was relaxed from a minimum of another search in this cell", "hydrogen_is": "a hydroxyl", "hydrogen": [{"nearest_O_Å": 0.977, "next_O_Å": 2.02, "between_those_O_Å": 2.96, "nearest_O's_metals": "In at 2.21 Å (6 O), In at 2.28 Å (5 O), Zn at 2.47 Å (5 O)", "Bader_charge_e": 0.58}], "trapped_electrons": {"of_the_highest_filled_level": "In with 5 O has 16% (and gains 0.52 e), In with 5 O has 13% (and gains 0.39 e)", "closest_of_those_metals": "In–In at 3.14 Å, against 3.56 in the perfect film"}, "from_the_chosen_site_Å": 2.61, "film's_change": {"furthest_move": "O by 2.46 Å", "move_over_0.5_Å": "3 O, 2 Zn and 1 In", "bonds_broken": "3 In–O and 3 Zn–O", "bonds_made": "1 In–O and 3 Zn–O"}, "atoms_within_3.5_Å_xyz": "H 0.00 0.00 0.00; O -0.14 0.93 -0.26; O -0.40 -1.93 0.46; Zn -1.62 0.01 -2.01; Ga -0.60 -1.28 2.18; In -1.85 1.66 0.93; In 1.97 1.78 -0.42; O 0.87 -0.32 2.58; Zn 1.72 -0.78 -2.27; O -2.04 -0.15 2.15; O -0.29 -1.11 -2.87; O -2.93 0.78 -0.65; Zn 1.31 -2.90 0.44; Zn -1.67 -2.75 -0.65; O 2.06 1.01 -2.37; O 1.83 -2.47 -1.36; In 2.86 -0.20 1.85", "H's_wavenumbers_cm⁻¹": [3520, 968, 768], "trapped_electrons'_Kohn–Sham_level_eV": {"r²SCAN": 0.21, "HSE06": -0.2, "DD-PBE0": -0.85, "HISS": -0.55, "HSE06, relaxed": -0.51}, "formation_energy_eV": {"r²SCAN": 0.98, "HSE06": 0.87, "DD-PBE0": 0.58, "HISS": 0.75, "HSE06, relaxed": 0.8}, "of_which_the_images'_correction_in_r²SCAN_eV": 0.09, "relaxed_at_+1,_in_r²SCAN_at_the_lower_cutoff": {"over_the_form_given_at_+1_eV": 0.97, "film's_furthest_atom_from_its_first_place_Å": 2.54}}], "level_(+1/−1)_from_the_conduction_edge_eV": {"r²SCAN": 1.03, "HSE06": 0.95, "DD-PBE0": 0.65, "HISS": 0.81, "HSE06, relaxed": 0.89}, "that_level_with_each_form_at_−1_eV": {"searched as H⁻ on metal": {"r²SCAN": 1.35, "HSE06": 1.25, "DD-PBE0": 0.93, "HISS": 0.97, "HSE06, relaxed": 1.2}, "searched as a hydroxyl beside two trapped electrons": {"r²SCAN": 1.03, "HSE06": 0.95, "DD-PBE0": 0.65, "HISS": 0.81, "HSE06, relaxed": 0.89}}, "that_level_with_the_lower_forms_one_hop_away_eV": {"r²SCAN": 1.03, "HSE06": 0.95, "DD-PBE0": 0.65, "HISS": 0.76, "HSE06, relaxed": 0.89}, "stable_charge_at_the_conduction_edge,_before_any_hop": {"r²SCAN": "+1", "HSE06": "+1", "DD-PBE0": "+1", "HISS": "+1", "HSE06, relaxed": "+1"}, "those_methods_agree_on_it": true, "notes": ["At charge +1, the film doesn't go back once the defect is undone, but in r²SCAN stays 0.48 eV over where it began.", "In the second form at −1, in r²SCAN and HSE06, the highest filled level lies over the conduction edge or within 0.3 eV of it, so in a larger cell the band may take its electrons.", "In the second form at −1, the film doesn't go back once the defect is undone, but in r²SCAN stays 1.42 eV over where it began."], "note_on_the_runs": "A run of rough relaxations has up to four, with the time of all and the steps of the longest.", "run_times": ["rough r²SCAN relaxations of a search, in our DFT code, 29 runs (168 to 169 atoms): 63 to 756 s each on 8 vCPUs (AMD EPYC, Intel Xeon).", "relaxations with a learned potential, and not DFT, 2 runs (169 atoms): 7 to 9 s each on one shared H100.", "rough r²SCAN relaxations of a search, in our DFT code, 31 runs (168 to 169 atoms): 108 to 2,779 s each on 4 vCPUs (AMD EPYC, AMD EPYC 9755, Intel Xeon).", "r²SCAN relaxation and single point, in our DFT code, 6 runs (168 to 169 atoms): 175 to 375 s each on 8 vCPUs (AMD EPYC, Intel Xeon).", "single points in HSE06, DD-PBE0, HISS, with the search for lower states, in our DFT code, 2 runs (169 atoms): 43 to 50 s each on one H100.", "HSE06 relaxation and single point, in our DFT code, 2 runs (169 atoms): 28 to 37 s each on one H100.", "r²SCAN force constants by finite differences, in our DFT code, 3 runs (169 atoms): 259 to 348 s each on 8 vCPUs (AMD EPYC).", "single points in HSE06, DD-PBE0, HISS, with the search for lower states, in our DFT code, 2 runs (168 to 169 atoms): 40 to 54 s each on one H200.", "HSE06 relaxation and single point, in our DFT code, 2 runs (168 to 169 atoms): 24 to 28 s each on one H200.", "the molecule H₂ in each method, in our DFT code (2 atoms): 44 s on one H200.", "single points in r²SCAN, HSE06, DD-PBE0, HISS, with the search for lower states, in our DFT code (168 atoms): 136 s on one H200.", "single points in HSE06, with the search for lower states, in our DFT code (168 atoms): 36 s on one H200."]}